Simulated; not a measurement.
{"formula": "Ba2P7I", "space_group": "P2_1/m", "property": "infrared spectrum", "method": {"name": "r²SCAN+rVV10, from the harmonic vibrations at Γ and the Born charges, with the response to a field in r²SCAN", "program": "dft", "known_error": "In our tests of r²SCAN on 200 measured infrared and Raman lines of 41 crystals, half of the frequencies were within 1.6% and nine in ten within 7%, soft ones worst, but no intensity was compared with a measurement."}, "notes": ["By symmetry, the optical modes are 18Ag + 12Bg, seen in Raman spectra alone; and 11Au + 16Bu, seen in infrared spectra alone.", "Only a few kinds of bond are examined in naming a mode's motion, so it may also stretch others.", "The lines are at their harmonic, transverse frequencies. Stability away from Γ wasn't calculated. Intensities are areas, averaged over directions and for a mole of the formula as it's written. A relative one has the largest as 100, and is null where symmetry forbids the line. Brackets give the direction of the field that is absorbed. Only the main shares of the kinetic energy are given.", "The values leave out spin–orbit coupling.", "The remaining notes are on the crystal's structure and ground state.", "The gap in r²SCAN+rVV10 is typically 20 to 30% too narrow, by our tests."], "caution": "Some of these results are doubtful; see the notes after them.", "values": {"infrared_active_lines": 27, "strongest_line_cm-1": 108, "its_intensity_km_per_mol": 117, "total_intensity_km_per_mol": 930, "highest_polar_longitudinal_frequency_cm-1": 472, "lines": [{"frequency_cm-1": 45, "symmetry": "Bg", "relative_intensity": null, "raman_active": true, "kinetic_energy": "Ba 58%, P 30%"}, {"frequency_cm-1": 51, "symmetry": "Au (∥ b)", "relative_intensity": 3, "raman_active": false, "kinetic_energy": "Ba 61%, I 28%"}, {"frequency_cm-1": 56, "symmetry": "Ag", "relative_intensity": null, "raman_active": true, "kinetic_energy": "Ba 66%, I 28%"}, {"frequency_cm-1": 60, "symmetry": "Bu (⊥ b)", "relative_intensity": 3, "raman_active": false, "kinetic_energy": "Ba 69%, I 21%"}, {"frequency_cm-1": 62, "symmetry": "Bg", "relative_intensity": null, "raman_active": true, "kinetic_energy": "I 55%, Ba 40%"}, {"frequency_cm-1": 65, "symmetry": "Ag", "relative_intensity": null, "raman_active": true, "kinetic_energy": "Ba 57%, I 35%"}, {"frequency_cm-1": 67, "symmetry": "Ag", "relative_intensity": null, "raman_active": true, "kinetic_energy": "Ba 47%, I 31%, P 22%"}, {"frequency_cm-1": 68, "symmetry": "Au (∥ b)", "relative_intensity": 31, "raman_active": false, "kinetic_energy": "P 81%, Ba 18%", "motion": "turns P₇ groups"}, {"frequency_cm-1": 69, "symmetry": "Ag", "relative_intensity": null, "raman_active": true, "kinetic_energy": "Ba 72%, P 19%"}, {"frequency_cm-1": 79, "symmetry": "Bg", "relative_intensity": null, "raman_active": true, "kinetic_energy": "P 80%, Ba 20%", "motion": "turns P₇ groups"}, {"frequency_cm-1": 79, "symmetry": "Ag", "relative_intensity": null, "raman_active": true, "kinetic_energy": "Ba 47%, P 35%, I 18%"}, {"frequency_cm-1": 83, "symmetry": "Au (∥ b)", "relative_intensity": 71, "raman_active": false, "kinetic_energy": "Ba 45%, I 42%"}, {"frequency_cm-1": 86, "symmetry": "Bu (⊥ b)", "relative_intensity": 42, "raman_active": false, "kinetic_energy": "Ba 67%, I 26%"}, {"frequency_cm-1": 87, "symmetry": "Bg", "relative_intensity": null, "raman_active": true, "kinetic_energy": "P 58%, Ba 28%"}, {"frequency_cm-1": 90, "symmetry": "Au (∥ b)", "relative_intensity": 41, "raman_active": false, "kinetic_energy": "P 72%, Ba 20%"}, {"frequency_cm-1": 93, "symmetry": "Bu (⊥ b)", "relative_intensity": 45, "raman_active": false, "kinetic_energy": "P 46%, Ba 32%, I 22%"}, {"frequency_cm-1": 94, "symmetry": "Bg", "relative_intensity": null, "raman_active": true, "kinetic_energy": "P 44%, Ba 39%, I 17%"}, {"frequency_cm-1": 98, "symmetry": "Ag", "relative_intensity": null, "raman_active": true, "kinetic_energy": "P 43%, Ba 34%, I 23%"}, {"frequency_cm-1": 98, "symmetry": "Bu (⊥ b)", "relative_intensity": 30, "raman_active": false, "kinetic_energy": "I 60%, Ba 28%"}, {"frequency_cm-1": 99, "symmetry": "Bu (⊥ b)", "relative_intensity": 86, "raman_active": false, "kinetic_energy": "P 60%, Ba 29%", "motion": "shifts P₇ groups"}, {"frequency_cm-1": 103, "symmetry": "Ag", "relative_intensity": null, "raman_active": true, "kinetic_energy": "I 40%, Ba 39%, P 21%"}, {"frequency_cm-1": 105, "symmetry": "Ag", "relative_intensity": null, "raman_active": true, "kinetic_energy": "P 65%, Ba 26%"}, {"frequency_cm-1": 108, "symmetry": "Bu (⊥ b)", "relative_intensity": 100, "raman_active": false, "kinetic_energy": "Ba 62%, P 23%, I 16%"}, {"frequency_cm-1": 122, "symmetry": "Bg", "relative_intensity": null, "raman_active": true, "kinetic_energy": "P 86%", "motion": "turns P₇ groups"}, {"frequency_cm-1": 122, "symmetry": "Au (∥ b)", "relative_intensity": 16, "raman_active": false, "kinetic_energy": "P 89%", "motion": "turns P₇ groups"}, {"frequency_cm-1": 126, "symmetry": "Ag", "relative_intensity": null, "raman_active": true, "kinetic_energy": "P 87%"}, {"frequency_cm-1": 130, "symmetry": "Bu (⊥ b)", "relative_intensity": 79, "raman_active": false, "kinetic_energy": "P 77%, Ba 21%"}, {"frequency_cm-1": 210, "symmetry": "Au (∥ b)", "relative_intensity": 14, "raman_active": false, "kinetic_energy": "P 100%", "motion": "bends P₇ groups"}, {"frequency_cm-1": 211, "symmetry": "Bg", "relative_intensity": null, "raman_active": true, "kinetic_energy": "P 99%", "motion": "bends P₇ groups"}, {"frequency_cm-1": 226, "symmetry": "Au (∥ b)", "relative_intensity": 23, "raman_active": false, "kinetic_energy": "P 99%", "motion": "bends P₇ groups"}, {"frequency_cm-1": 228, "symmetry": "Bg", "relative_intensity": null, "raman_active": true, "kinetic_energy": "P 98%", "motion": "bends P₇ groups"}, {"frequency_cm-1": 237, "symmetry": "Bu (⊥ b)", "relative_intensity": 53, "raman_active": false, "kinetic_energy": "P 99%", "motion": "bends P₇ groups"}, {"frequency_cm-1": 239, "symmetry": "Ag", "relative_intensity": null, "raman_active": true, "kinetic_energy": "P 97%", "motion": "bends P₇ groups"}, {"frequency_cm-1": 275, "symmetry": "Bu (⊥ b)", "relative_intensity": 4, "raman_active": false, "kinetic_energy": "P 100%", "motion": "stretches P–P"}, {"frequency_cm-1": 278, "symmetry": "Ag", "relative_intensity": null, "raman_active": true, "kinetic_energy": "P 99%", "motion": "stretches P–P"}, {"frequency_cm-1": 285, "symmetry": "Au (∥ b)", "relative_intensity": 0, "raman_active": false, "kinetic_energy": "P 100%", "motion": "bends P₇ groups"}, {"frequency_cm-1": 289, "symmetry": "Bg", "relative_intensity": null, "raman_active": true, "kinetic_energy": "P 100%", "motion": "bends P₇ groups"}, {"frequency_cm-1": 299, "symmetry": "Bu (⊥ b)", "relative_intensity": 0, "raman_active": false, "kinetic_energy": "P 100%", "motion": "bends P₇ groups"}, {"frequency_cm-1": 300, "symmetry": "Ag", "relative_intensity": null, "raman_active": true, "kinetic_energy": "P 100%", "motion": "bends P₇ groups"}, {"frequency_cm-1": 325, "symmetry": "Ag", "relative_intensity": null, "raman_active": true, "kinetic_energy": "P 100%", "motion": "bends P₇ groups"}, {"frequency_cm-1": 325, "symmetry": "Bu (⊥ b)", "relative_intensity": 0, "raman_active": false, "kinetic_energy": "P 100%", "motion": "bends P₇ groups"}, {"frequency_cm-1": 346, "symmetry": "Bg", "relative_intensity": null, "raman_active": true, "kinetic_energy": "P 100%", "motion": "stretches P–P"}, {"frequency_cm-1": 350, "symmetry": "Au (∥ b)", "relative_intensity": 21, "raman_active": false, "kinetic_energy": "P 100%", "motion": "stretches P–P"}, {"frequency_cm-1": 409, "symmetry": "Ag", "relative_intensity": null, "raman_active": true, "kinetic_energy": "P 100%", "motion": "stretches P–P"}, {"frequency_cm-1": 410, "symmetry": "Bu (⊥ b)", "relative_intensity": 4, "raman_active": false, "kinetic_energy": "P 100%", "motion": "stretches P–P"}, {"frequency_cm-1": 437, "symmetry": "Au (∥ b)", "relative_intensity": 11, "raman_active": false, "kinetic_energy": "P 100%", "motion": "stretches P–P antisymmetrically"}, {"frequency_cm-1": 437, "symmetry": "Bg", "relative_intensity": null, "raman_active": true, "kinetic_energy": "P 100%", "motion": "stretches P–P antisymmetrically"}, {"frequency_cm-1": 438, "symmetry": "Ag", "relative_intensity": null, "raman_active": true, "kinetic_energy": "P 100%", "motion": "stretches P–P"}, {"frequency_cm-1": 438, "symmetry": "Bu (⊥ b)", "relative_intensity": 11, "raman_active": false, "kinetic_energy": "P 100%", "motion": "stretches P–P"}, {"frequency_cm-1": 441, "symmetry": "Bu (⊥ b)", "relative_intensity": 29, "raman_active": false, "kinetic_energy": "P 100%", "motion": "stretches P–P"}, {"frequency_cm-1": 441, "symmetry": "Ag", "relative_intensity": null, "raman_active": true, "kinetic_energy": "P 100%", "motion": "stretches P–P"}, {"frequency_cm-1": 455, "symmetry": "Bu (⊥ b)", "relative_intensity": 41, "raman_active": false, "kinetic_energy": "P 100%", "motion": "stretches P–P"}, {"frequency_cm-1": 456, "symmetry": "Ag", "relative_intensity": null, "raman_active": true, "kinetic_energy": "P 100%", "motion": "stretches P–P"}, {"frequency_cm-1": 471, "symmetry": "Bu (⊥ b)", "relative_intensity": 22, "raman_active": false, "kinetic_energy": "P 100%", "motion": "stretches P–P"}, {"frequency_cm-1": 471, "symmetry": "Bg", "relative_intensity": null, "raman_active": true, "kinetic_energy": "P 100%", "motion": "stretches P–P"}, {"frequency_cm-1": 471, "symmetry": "Au (∥ b)", "relative_intensity": 18, "raman_active": false, "kinetic_energy": "P 100%", "motion": "stretches P–P"}, {"frequency_cm-1": 474, "symmetry": "Ag", "relative_intensity": null, "raman_active": true, "kinetic_energy": "P 100%", "motion": "stretches P–P"}]}, "structure": {"cell": {"a": 6.385, "b": 6.923, "c": 12.073, "beta": 95.99}, "sites": [["Ba", "2e", 0.0744, 0.25, 0.361], ["Ba", "2e", 0.302, 0.25, 0.9507], ["P", "2e", 0.4984, 0.25, 0.5519], ["P", "2e", 0.8344, 0.25, 0.5937], ["P", "2e", 0.8361, 0.25, 0.775], ["P", "4f", 0.3682, 0.5054, 0.1995], ["P", "4f", 0.3648, 0.0809, 0.6855], ["I", "2e", 0.8438, 0.25, 0.0864]], "relaxed_in": "r²SCAN+rVV10", "starting_structure": "a calculated one from the Materials Project"}, "ground_state": {"method": "r²SCAN+rVV10", "program": "dft", "energy_above_hull_meV_per_atom": 0, "magnetic_order": "none"}, "notes_on_the_results": {"notes": ["The second strongest line, at 99 cm⁻¹, is 86% as strong as the strongest, so a small error could make them change places.", "The Born charges, as means over directions and each element's atoms, are 2.94 for Ba, −0.62 for P and −1.57 for I. A line's dipole needn't follow from the mean Born charges, since their principal values run from 2.45 to 3.72 for Ba and from −1.44 to 0.49 for P."]}, "run_times": {"this_property": ["r²SCAN+rVV10 finite-difference Γ-point phonons with their ground state (20 atoms, 36 k-points): 2.2 min on 16 vCPUs (AMD EPYC).", "r²SCAN DFPT permittivity and Born charges with their ground state (20 atoms, 36 k-points, further k-points of its own for the field's response): 64 s on 16 vCPUs (AMD EPYC).", "Together these used 52 vCPU-minutes."]}}